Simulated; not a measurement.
{"formula": "Ra2AmReO6", "space_group": "Fm-3m", "property": "orbital make-up of the electronic states", "method": {"name": "r²SCAN, with Löwdin's projections of the states", "program": "our DFT code", "known_error": "In our tests on 61 crystals, our DFT code and VASP agreed within 0.05 eV on a centre and 1 point on a share nine times in ten, but another choice of orbitals often changes a share by 10 to 60% of itself, and typically moves a centre by 0.1 eV, or by 0.3 for an early metal's d and 0.7 for a metal's p."}, "notes": ["Our DFT code projects the states on free atoms' orbitals, made orthogonal by Löwdin's method, and our own script averages over energy, so counts and shares are approximate.", "A shell's centre is the mean energy of the middle 80% of its filled states, over all its element's atoms, and its marks are the means around their 10% and 90% points. Its count includes its share of the bonds, so a formally empty shell has one too.", "What a shell has below the lowest energy that is counted, as in the 2s bands of N, O and F, is left out, so its count can be short.", "Energies are from the Fermi level, and states are counted down to −12 eV. A shell may have gaps between its marks, so its centre is a mean and needn't be a level. Weight in a distant band can pull a mark far out, and the centre too.", "In reality the 5f states of Am are much changed by spin–orbit coupling and by correlation, which are left out, so their figures are only a rough guide.", "Densities of states are of both spins, and are converged to about 5%, except beside narrow peaks and in dips. Those at the Fermi level are averaged over about 0.1 eV, so beside a steep edge they take in its tail.", "The rest of the states lies in shells that aren't named, such as most elements' outer s, or in no orbital, as between the atoms. Most metals' empty p shells aren't projected on, so their neighbours' counts and shares take in part of that weight.", "The empty d shell of Ra is projected on for the shares, and not for the counts.", "The d shells of Ra and Am are wide enough to take in part of the neighbours' states, so their weight in the filled states and at the Fermi level can be too high.", "These states are calculated without spin–orbit coupling, which would split Re 5d.", "The remaining notes are on the crystal's structure and ground state.", "Nearly all the compounds of Am and Ra from which the hull is built are copies of like elements' compounds, so a missing competing phase is likelier than usual.", "A partly filled 5f shell has several states in r²SCAN, and a calculation can end in one that is up to 0.1 eV per atom above the lowest, with another gap and another ranking of the magnetic orders. In our tests against measurement, r²SCAN bound trivalent americium too weakly, by about 0.8 eV for each Am atom, and tetravalent by 0.4. So it can make americium divalent where it really isn't.", "The ground state's moments on americium are the spins alone, without the orbital moments that spin–orbit coupling brings. In trivalent americium, the usual kind, the orbital moment cancels the spin, so americium may really have no moment.", "r²SCAN puts the filled 5f levels of americium too high and the empty ones too low, which can close a gap.", "Without a U, r²SCAN can turn an insulating oxide or halide with moments into a metal.", "The magnetic orders were compared without spin–orbit coupling, which is strong on Re, and can change which is lowest.", "r²SCAN can give a metal moments that are too large, or that the real one lacks, and can choose the wrong order."], "caution": "The crystal's structure or ground state is in some doubt; see the notes after the results.", "structure": {"cell": {"a": 8.573}, "sites": [["Ra", "8c", 0.25, 0.25, 0.25], ["Am", "4a", 0, 0, 0], ["Re", "4b", 0.5, 0.5, 0.5], ["O", "24e", 0.2695, 0, 0]], "relaxed_in": "r²SCAN", "starting_structure": "a guess, made by putting other elements into another crystal's structure, with its cell estimated from like compounds, by learned potentials and a fit to DFT's volumes"}, "values": {"filled_shells": {"Am 6d": {"electrons_per_atom": 1.4, "centre_eV": -4.94, "lower_mark_eV": -9.3, "upper_mark_eV": -1.8}, "Am 5f": {"electrons_per_atom": 6.3, "centre_eV": -1.14, "lower_mark_eV": -3.4, "upper_mark_eV": -0.4}, "Re 5d": {"electrons_per_atom": 4.3, "centre_eV": -4.84, "lower_mark_eV": -7.0, "upper_mark_eV": -0.4}, "O 2p": {"electrons_per_atom": 5.0, "centre_eV": -4.45, "lower_mark_eV": -6.6, "upper_mark_eV": -2.9}}, "states_at_the_fermi_level_per_eV_per_atom": 0.23, "mean_states_per_eV_per_atom_in_ranges_from_the_fermi_level": {"−1.5 to 0 eV": 0.53, "−0.3 to 0 eV": 0.3, "0 to 0.3 eV": 0.25, "0 to 1.5 eV": 0.33}, "shares_at_the_fermi_level_percent": {"Re 5d": 37, "Am 5f": 28, "O 2p": 26, "Ra 6d": 3, "Am 6d": 3, "the rest": 2}, "states_at_the_fermi_level_per_eV_per_atom_of_its_element": {"Ra 6d": 0.039, "Am 6d": 0.069, "Am 5f": 0.65, "Re 5d": 0.85, "O 2p": 0.1}}, "ground_state": {"method": "r²SCAN", "program": "our DFT code", "energy_above_hull_meV_per_atom": 0, "magnetic_order": "antiferromagnetic"}, "notes_on_the_results": {"notes": ["Within 1.5 eV of the Fermi level the density of states, per eV and atom and averaged over about 0.1 eV, is highest (0.96) at −1.30 eV. It stays above half of that from −1.38 to −0.88 eV. Unaveraged, it is under 0.002, as in a gap or a very light band, from about −2.72 to −1.37 eV.", "The remaining notes are on the crystal's structure and ground state.", "In its magnetic order, a distortion shifts atoms by up to 0.03 Å, which is averaged out in the structure that is given.", "Spin–orbit coupling takes the ground state's density of states at the Fermi level from 0.23 to 0.29 per eV per atom."]}, "run_times": {"this_property": ["Our DFT code, r²SCAN single point with density of states, 2 runs (20 atoms, 144 k-points, 968-point k-mesh for the density of states, spin-polarised): 56 s to 1.8 min each on 16 vCPUs (Intel Xeon).", "Of these, the runs added for the analysis of the shells (methods run: r²SCAN) used 29 vCPU-minutes.", "Of these, the runs added for the analysis of the Fermi level (methods run: r²SCAN) used 15 vCPU-minutes.", "A calculation may also rest on runs that weren't added for it."]}}